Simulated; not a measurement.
{"material": "amorphous SiO₂/largely crystalline HfO₂ with an oxide layer of 50% Lu and 50% Sr", "family": "dipole layers between amorphous silica and largely crystalline hafnia", "design": {"dopant": "Sr", "codopant": "Lu", "share": 50}, "added_cations_1e14_per_cm2": {"Lu": 3.63, "Sr": 3.63}, "method": "Learned potentials made this structure. NEP89 quenched the two films, and PET-MAD relaxed them, and then, with every mass set to 25 u, melted the middle of the stack at 5000 K, held it at 3200 K for 4.5 ps, cooled it to 1400 K in 9 ps and then to 100 K, and relaxed it. r²SCAN at 500 eV (PAW, Γ point, dipole correction) then relaxed it for up to 12 steps, towards 0.12 eV/Å. Atoms tagged 0 stayed where the potentials put them, and those tagged 2 moved as one body. The undoped stacks' and crystalline oxides' values were calculated beforehand in the DFT code, with the same PAW files. A threshold shift is the vacuum step of a blank, which is the same stack with a layer of HfO₂, less this stack's.", "check_against_measurements": "This method missed its check: for six elements, differences between mean shifts were 0.32 V off, where 0.25 was allowed and predicting no change gives 0.44. That supports a large change's direction, and not its size. The other quantities are unchecked. No measured shift was compared for Lu. Measured with Sr alone, in other stacks: the most negative of five caps of unknown dose (Kirsch et al., Applied Physics Letters, 2008), whose shifts were 0.25 to 0.6 V in size (Sivasubramani et al., VLSI Symposium 2007).", "limits": "There is no silicon channel, gate metal or fixed charge, and the layer was put at the interface by hand. The potentials have no explicit long-range electrostatics. PET-MAD's energies favour large dipoles more than r²SCAN's do, so it probably exaggerates differences between layers. The slab's free faces can set its gap. The melt's height is fixed by an assumed volume for each oxide, which the added thickness mostly repeats.", "note": "This is one small glass. Its step scatters from glass to glass by 0.6 to 1.2 V, depending on the layer, so only the mean of many is a prediction. A state's shares are as the DFT code divides it among the atoms, and another division would give other shares.", "zero_of_the_shifts": "The blank only adds HfO₂ to HfO₂, which should shift nothing, yet its vacuum step lies 0.26 ± 0.05 V from that of the stack with no layer, for an unknown cause. So the zero of these shifts is unsure by about that much, and those from the blank were mostly more negative than the measured ones.", "threshold_shift_of_all_cells_V": {"mean": -0.801, "standard_error": 0.08, "cells": 128, "mean_from_the_stack_with_no_layer": -0.537}, "r2SCAN": {"vacuum_step_hafnia_less_silica_eV": -0.755, "slab_gap_eV": 4.287, "highest_filled_state_shares": {"Si": 0.01, "O": 0.84, "Hf": 0.02, "Lu": 0.12, "Sr": 0.01}, "lowest_empty_state_shares": {"Si": 0.0, "O": 0.38, "Hf": 0.62, "Lu": 0.0, "Sr": 0.0}, "threshold_shift_V": -1.157, "largest_force_left_eV_per_angstrom": 0.078, "dopants": {"Lu": {"effective_coordination_number": 6.6, "oxygen_bond_angstrom": 2.278, "share_of_its_oxygens_on_Si": 0.52, "share_of_its_oxygens_on_Hf": 0.61}, "Sr": {"effective_coordination_number": 5.6, "oxygen_bond_angstrom": 2.543, "share_of_its_oxygens_on_Si": 0.45, "share_of_its_oxygens_on_Hf": 0.65}}, "Si_O_Si_bridges": 41, "oxygens_on_one_Si": 14, "O_O_bonds": 0}, "structure_from_the_learned_potentials": {"cell_angstrom": [10.5, 10.5, 29.0], "elements": "Si Si O O O O Si Si O Si Si Si O O Si O O O O O Si Si Si O Si Si O O Si Si O Si O O O O O Si Si O O O O O O O O O O O Si O Si O O O Si O O O Si O O O O O O O O Si Si O O O O O O O O Hf Hf O Hf Hf O O Hf O O Hf Hf O O O Hf O O O O O O O Hf O O Hf Hf Hf Hf O O Hf Hf O O O Hf Hf O O O O O O Hf O O Hf Hf O O O O Hf O O Hf O O O Hf O Hf O Lu Sr O Sr O Sr Lu Lu O O O O O Sr O Lu O O", "tags": "010100010111011111010101011000001110111100011011101101011010000110011010122222112222222112211212121211111112222112212221112122121212211111221111111111111111111111", "positions_angstrom": [[0.085, 1.847, 6.418], [1.046, 8.119, 9.446], [5.733, 1.923, 9.08], [3.453, 3.002, 16.125], [9.48, 2.924, 5.786], [9.494, 8.159, 6.358], [8.336, 3.964, 6.413], [1.154, 8.979, 12.502], [6.788, 7.422, 6.128], [3.156, 4.2, 11.22], [6.923, 1.856, 10.178], [1.909, 0.16, 16.384], [6.843, 3.628, 5.839], [5.802, 5.526, 10.292], [4.633, 6.543, 10.777], [10.405, 2.182, 12.82], [6.743, 5.016, 12.69], [6.566, 0.874, 11.434], [8.656, 5.58, 6.309], [10.018, 9.427, 12.685], [0.212, 9.227, 6.709], [0.091, 3.426, 11.802], [4.4, 2.756, 8.685], [9.811, 4.592, 12.632], [8.275, 7.118, 6.79], [8.851, 6.992, 9.807], [1.341, 8.84, 10.87], [4.267, 8.167, 5.346], [3.259, 9.254, 6.097], [3.869, 7.798, 8.465], [1.657, 8.867, 5.985], [5.261, 3.991, 6.1], [9.491, 2.145, 15.869], [8.352, 5.621, 10.487], [4.191, 4.172, 12.526], [4.216, 2.88, 5.475], [4.684, 7.869, 9.868], [7.008, 0.362, 12.919], [7.065, 4.881, 11.079], [3.673, 3.201, 10.052], [1.594, 2.156, 5.869], [10.28, 0.24, 6.222], [2.362, 7.375, 8.893], [4.853, 6.793, 12.362], [1.812, 10.24, 13.24], [8.092, 7.309, 8.41], [8.317, 1.526, 9.429], [3.24, 5.716, 10.654], [5.883, 0.337, 14.084], [3.715, 9.208, 7.667], [1.844, 3.208, 15.911], [8.559, 8.182, 10.852], [5.203, 6.975, 6.025], [8.79, 7.252, 13.463], [8.313, 3.641, 7.994], [7.382, 9.284, 12.824], [8.717, 8.452, 12.435], [0.012, 2.103, 8.019], [10.447, 6.925, 9.585], [4.516, 6.73, 7.465], [3.172, 1.799, 6.146], [5.078, 5.465, 5.4], [3.427, 1.845, 7.757], [1.69, 3.78, 11.665], [10.022, 3.32, 10.248], [3.462, 0.288, 5.589], [4.916, 3.97, 7.712], [7.138, 3.311, 10.846], [8.174, 1.218, 13.643], [9.313, 2.744, 8.887], [5.184, 5.363, 13.158], [0.502, 9.185, 8.327], [3.561, 4.517, 18.224], [4.241, 4.312, 21.841], [1.764, 2.557, 23.599], [4.573, 6.062, 23.652], [9.823, 2.554, 23.653], [1.764, 6.059, 23.599], [6.914, 2.993, 15.151], [9.77, 6.208, 17.35], [3.13, 9.559, 22.126], [7.013, 9.56, 23.597], [5.718, 7.808, 23.227], [0.467, 4.304, 23.228], [4.241, 0.81, 21.842], [1.713, 7.809, 21.64], [0.466, 7.805, 23.227], [0.47, 9.939, 16.25], [8.401, 9.923, 15.656], [0.469, 0.805, 23.228], [8.381, 9.558, 22.125], [1.08, 3.398, 17.364], [5.122, 8.126, 19.397], [9.493, 0.806, 21.841], [4.284, 2.395, 17.998], [6.963, 7.805, 21.64], [2.553, 0.763, 17.79], [1.764, 9.557, 23.599], [0.59, 5.795, 18.898], [7.015, 6.06, 23.6], [8.727, 4.331, 18.028], [2.322, 9.585, 19.974], [7.346, 4.358, 19.536], [8.177, 7.488, 17.421], [6.026, 3.221, 18.423], [1.475, 7.75, 19.47], [1.834, 4.29, 19.371], [3.13, 6.061, 22.126], [5.716, 0.808, 23.228], [4.572, 9.558, 23.652], [7.011, 2.557, 23.597], [7.1, 1.15, 15.761], [9.133, 9.629, 17.537], [9.824, 6.056, 23.65], [1.713, 4.308, 21.642], [0.577, 6.77, 16.051], [8.38, 2.555, 22.127], [8.381, 6.056, 22.125], [4.57, 2.561, 23.654], [8.135, 9.554, 19.986], [2.996, 2.47, 19.831], [10.334, 0.549, 18.553], [9.491, 4.304, 21.842], [8.143, 2.463, 19.963], [3.13, 2.56, 22.125], [6.963, 0.807, 21.641], [0.424, 2.77, 19.648], [5.716, 4.309, 23.229], [9.67, 2.502, 17.975], [6.961, 4.31, 21.643], [8.263, 6.146, 20.047], [1.713, 0.81, 21.641], [9.492, 7.807, 21.838], [7.082, 7.789, 19.321], [5.281, 1.064, 16.638], [2.869, 6.145, 20.046], [6.973, 0.715, 19.428], [6.16, 5.84, 18.758], [4.242, 7.81, 21.839], [9.823, 9.556, 23.652], [1.52, 0.944, 19.591], [8.897, 5.28, 15.517], [4.261, 6.507, 18.453], [4.984, 7.43, 16.757], [10.273, 0.578, 14.297], [2.861, 7.4, 15.368], [10.338, 8.226, 18.448], [6.452, 4.876, 16.415], [1.307, 4.211, 14.807], [6.999, 7.941, 15.155], [8.821, 3.433, 14.286], [4.58, 9.57, 17.735], [2.745, 7.82, 17.956], [8.037, 1.172, 17.707], [1.379, 7.56, 13.246], [1.584, 1.542, 15.442], [5.056, 5.707, 14.678], [3.708, 1.249, 14.124], [3.171, 9.826, 15.824], [0.016, 6.053, 14.115], [5.032, 0.742, 19.17], [6.822, 9.523, 17.979]]}, "structure_after_r2SCAN": {"cell_angstrom": [10.5, 10.5, 29.0], "elements": "Si Si O O O O Si Si O Si Si Si O O Si O O O O O Si Si Si O Si Si O O Si Si O Si O O O O O Si Si O O O O O O O O O O O Si O Si O O O Si O O O Si O O O O O O O O Si Si O O O O O O O O Hf Hf O Hf Hf O O Hf O O Hf Hf O O O Hf O O O O O O O Hf O O Hf Hf Hf Hf O O Hf Hf O O O Hf Hf O O O O O O Hf O O Hf Hf O O O O Hf O O Hf O O O Hf O Hf O Lu Sr O Sr O Sr Lu Lu O O O O O Sr O Lu O O", "tags": "010100010111011111010101011000001110111100011011101101011010000110011010122222112222222112211212121211111112222112212221112122121212211111221111111111111111111111", "positions_angstrom": [[0.085, 1.847, 6.418], [1.047, 8.126, 9.438], [5.733, 1.923, 9.08], [3.352, 3.144, 15.938], [9.48, 2.924, 5.786], [9.494, 8.159, 6.358], [8.336, 3.964, 6.413], [1.082, 9.106, 12.422], [6.788, 7.422, 6.128], [3.141, 4.211, 11.19], [6.92, 1.877, 10.161], [1.811, 0.332, 16.195], [6.843, 3.628, 5.839], [5.774, 5.514, 10.256], [4.621, 6.543, 10.744], [10.283, 2.283, 12.734], [6.719, 5.035, 12.666], [6.458, 0.888, 11.36], [8.656, 5.58, 6.309], [9.938, 9.517, 12.585], [0.212, 9.227, 6.709], [0.066, 3.512, 11.74], [4.4, 2.756, 8.685], [9.796, 4.718, 12.503], [8.275, 7.118, 6.79], [8.85, 7.005, 9.8], [1.336, 8.925, 10.811], [4.267, 8.167, 5.346], [3.259, 9.254, 6.097], [3.869, 7.798, 8.465], [1.657, 8.867, 5.985], [5.261, 3.991, 6.1], [9.362, 2.293, 15.702], [8.32, 5.643, 10.458], [4.172, 4.18, 12.495], [4.216, 2.88, 5.475], [4.685, 7.883, 9.857], [6.899, 0.407, 12.842], [7.043, 4.898, 11.053], [3.67, 3.198, 10.045], [1.594, 2.156, 5.869], [10.28, 0.24, 6.222], [2.362, 7.375, 8.893], [4.847, 6.805, 12.319], [1.714, 10.388, 13.131], [8.092, 7.309, 8.41], [8.329, 1.532, 9.448], [3.223, 5.724, 10.624], [5.777, 0.361, 14.003], [3.715, 9.208, 7.667], [1.75, 3.361, 15.724], [8.521, 8.228, 10.786], [5.203, 6.975, 6.025], [8.701, 7.33, 13.39], [8.313, 3.641, 7.994], [7.307, 9.345, 12.727], [8.65, 8.524, 12.362], [0.012, 2.103, 8.019], [10.45, 6.934, 9.61], [4.516, 6.73, 7.465], [3.172, 1.799, 6.146], [5.078, 5.465, 5.4], [3.427, 1.845, 7.757], [1.683, 3.77, 11.625], [10.025, 3.397, 10.188], [3.462, 0.288, 5.589], [4.916, 3.97, 7.712], [7.143, 3.324, 10.843], [8.042, 1.321, 13.511], [9.313, 2.744, 8.887], [5.151, 5.38, 13.13], [0.502, 9.185, 8.327], [3.446, 4.694, 18.014], [4.107, 4.502, 21.633], [1.63, 2.747, 23.391], [4.44, 6.252, 23.445], [9.689, 2.745, 23.446], [1.631, 6.249, 23.392], [6.776, 3.124, 14.986], [9.66, 6.372, 17.198], [2.997, 9.749, 21.918], [6.879, 9.75, 23.39], [5.584, 7.998, 23.02], [0.333, 4.494, 23.021], [4.107, 1.0, 21.634], [1.579, 8.0, 21.432], [0.332, 7.996, 23.02], [0.381, 10.096, 16.104], [8.316, 10.086, 15.511], [0.335, 0.995, 23.021], [8.248, 9.748, 21.918], [0.97, 3.562, 17.165], [4.991, 8.285, 19.212], [9.359, 0.996, 21.633], [4.182, 2.586, 17.808], [6.83, 7.995, 21.433], [2.44, 0.936, 17.599], [1.63, 9.747, 23.391], [0.486, 5.974, 18.724], [6.881, 6.251, 23.392], [8.63, 4.5, 17.87], [2.236, 9.77, 19.767], [7.236, 4.538, 19.354], [8.065, 7.665, 17.242], [5.926, 3.39, 18.239], [1.381, 7.928, 19.269], [1.725, 4.472, 19.165], [2.996, 6.251, 21.918], [5.582, 0.998, 23.02], [4.439, 9.748, 23.445], [6.877, 2.747, 23.39], [6.984, 1.299, 15.628], [9.038, 9.798, 17.397], [9.69, 6.246, 23.443], [1.579, 4.498, 21.435], [0.495, 6.923, 15.931], [8.246, 2.745, 21.919], [8.247, 6.246, 21.918], [4.437, 2.752, 23.446], [8.027, 9.743, 19.771], [2.884, 2.661, 19.633], [10.228, 0.729, 18.375], [9.357, 4.494, 21.634], [8.021, 2.644, 19.776], [2.997, 2.75, 21.918], [6.829, 0.998, 21.434], [0.32, 2.953, 19.454], [5.582, 4.5, 23.022], [9.56, 2.673, 17.793], [6.827, 4.5, 21.435], [8.141, 6.335, 19.844], [1.58, 1.0, 21.433], [9.358, 7.997, 21.631], [6.946, 7.97, 19.123], [5.159, 1.232, 16.476], [2.765, 6.328, 19.836], [6.833, 0.904, 19.238], [6.044, 6.012, 18.562], [4.108, 8.0, 21.632], [9.689, 9.746, 23.445], [1.413, 1.132, 19.392], [8.84, 5.382, 15.384], [4.158, 6.677, 18.24], [4.891, 7.636, 16.576], [10.136, 0.69, 14.192], [2.776, 7.576, 15.216], [10.227, 8.393, 18.285], [6.447, 5.024, 16.276], [1.256, 4.386, 14.621], [6.849, 8.144, 15.039], [8.688, 3.566, 14.112], [4.423, 9.752, 17.582], [2.636, 8.005, 17.752], [7.92, 1.344, 17.543], [1.307, 7.689, 13.16], [1.474, 1.705, 15.258], [4.957, 5.757, 14.629], [3.635, 1.412, 13.963], [3.075, 10.002, 15.643], [-0.041, 6.163, 14.016], [4.896, 0.929, 18.998], [6.671, 9.707, 17.799]]}, "run_times": ["melt and quench of 2 cells with the learned potential PET-MAD, 64 runs (162 atoms): 1,963 to 6,374 s each on 4 vCPUs (AMD EPYC, Intel Xeon).", "r²SCAN relaxation, 128 runs (162 atoms): 132 to 959 s each on 16 vCPUs (AMD EPYC, Intel Xeon).", "HSE06 single point, 4 runs (162 atoms): 443 to 1,154 s each on 16 vCPUs (AMD EPYC, Intel Xeon)."]}